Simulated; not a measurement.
{"formula": "NH4FePO4·H2O", "space_group": "Pc", "property": "effective masses", "method": {"name": "r²SCAN+U+rVV10 without spin–orbit coupling or phonons, as the bare bands' conductivity masses, averaged over each edge's carriers at 300 K", "program": "The DFT code and BoltzTraP2 26.3.1"}, "notes": ["A carrier's mass is the harmonic mean over directions.", "The distance to the next band is the least at one k-point, among the states within 0.1 eV of the edge.", "The moments are held in their order, which a real crystal may have lost at 300 K. Another order, even of nearly the same energy, can halve or double a heavy mass.", "Values are capped at 50 mₑ. A heavier mass is only rough, and the interpolation's noise can make it far too light.", "These masses can depend strongly on the U, and with the same U two codes differed by a quarter in one of our tests. Real carriers in such a crystal may hop as small polarons, which are left out.", "The remaining notes are on the crystal's structure and ground state.", "In our tests on oxides, the gap in r²SCAN with a U missed measured ones by 0.5 eV on average, and was about as often too wide as too narrow.", "r²SCAN+U+rVV10 can choose the wrong magnetic order, or give one to a crystal that really has none.", "With a U, an order of the d orbitals can distort a crystal far more than it really does."], "caution": "Some of these results are doubtful; see the notes after them.", "values": {"electron_mass_mₑ": 0.78, "electron_masses_by_direction_mₑ": {"at 19° from the normal to the bc plane": 0.71, "along b": 0.75, "at 19° from c": 0.9}, "electron_mass_within_layers_mₑ": 0.8, "electron_density_of_states_mass_mₑ": 0.65, "effective_density_of_conduction_states_at_300_K_per_cm3": 1.3e+19, "distance_to_the_next_conduction_band_of_its_spin_eV": 0.12, "hole_mass_mₑ": "over 50", "hole_masses_by_direction_mₑ": {"at 2° from c": "over 50", "at 2° from the normal to the bc plane": "over 50", "along b": "over 50"}, "hole_mass_within_layers_mₑ": "over 50", "hole_density_of_states_mass_mₑ": 41, "effective_density_of_valence_states_at_300_K_per_cm3": 6.6e+21, "distance_to_the_next_valence_band_of_its_spin_eV": 0.0}, "structure": {"cell": {"a": 4.783, "b": 8.753, "c": 7.186, "beta": 128.32}, "sites": [["N", "2a", 0, 0.0298, 0], ["H", "2a", 0.1129, 0.1113, 0.1294], ["H", "2a", 0.1993, 0.0323, 0.5151], ["H", "2a", 0.3421, 0.2915, 0.8522], ["H", "2a", 0.5227, 0.3069, 0.1232], ["H", "2a", 0.8352, 0.0808, 0.8338], ["H", "2a", 0.8423, 0.0421, 0.5157], ["Fe", "2a", 0.8782, 0.4777, 0.0147], ["P", "2a", 0.4434, 0.3018, 0.513], ["O", "2a", 0.1393, 0.3256, 0.5245], ["O", "2a", 0.3616, 0.3711, 0.2849], ["O", "2a", 0.5257, 0.1306, 0.5294], ["O", "2a", 0.5702, 0.2847, 0.0113], ["O", "2a", 0.7869, 0.3891, 0.7205]], "relaxed_in": "r²SCAN+U+rVV10 (U = 2.5 eV on Fe)", "starting_structure": "a calculated one from the Materials Project"}, "ground_state": {"method": "r²SCAN+U+rVV10", "program": "dft", "energy_above_hull_meV_per_atom": 0, "magnetic_order": "antiferromagnetic"}, "notes_on_the_results": {"notes": ["Holes: 980 mₑ at 2° from c, 7000 at 2° from the normal to the bc plane and 15000 along b, with a harmonic mean of 2400. Within the layers the mass runs from 980 mₑ at 2° from c to 7000 at 2° from the normal to the bc plane, with a harmonic mean of 1700. Their density-of-states mass, with all bands and valleys, is 41.2 mₑ. At the edge's own wavevector, the next band of its spin lies 0.01 eV lower. Among the states within 0.1 eV of the edge, that vertical distance falls to zero.", "The magnetic cell is twice as large as the crystal's primitive cell. That folds the bands, so the next band can be the same one, brought from another wavevector.", "The remaining notes are on the crystal's structure and ground state.", "The crystal's relaxation began in space group Pmn2_1 with 28 atoms in the primitive cell, and didn't keep that symmetry."], "on_the_method": {"known_error": "We have no test on magnets or on bands as narrow as its holes', whose masses depend strongly on the functional and the U, and whose real carriers often hop as small polarons."}}, "run_times": {"this_property": ["r²SCAN+U+rVV10 single point with band energies, 5 runs (56 atoms, 90 k-points, spin-polarised): from 75 s (bands at 40 k-points) to 6.0 min (bands at 320 k-points) on 16 vCPUs (AMD EPYC), summing to 17 min.", "BoltzTraP2, band interpolation and Boltzmann transport (56 atoms, 14 bands, 162 irreducible k-points): 8 s on 4 vCPUs (AMD EPYC).", "Together these used 4.6 vCPU-hours."]}}